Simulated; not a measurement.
{"formula": "SrLaAu2", "space_group": "Amm2", "property": "electric field gradients and quadrupole couplings", "method": {"name": "r²SCAN", "program": "dft", "known_error": "These runs use's own PAW data, which differ from the ground state's."}, "notes": ["The gradients are for atoms at rest. Vzz is the tensor's principal value of largest size. A coupling is the size of eQVzz/h, for the isotope's tabulated quadrupole moment Q (Stone, IAEA, INDC(NDS)-0833, 2021). A site's number counts its element's sites in the structure's order.", "Spin–orbit coupling is left out, which can move the gradients at and beside Au. In our tests it moved some heavy elements' by next to nothing, and Bi's in Bi₂Se₃ by over half."], "caution": "Some of these results are doubtful; see the notes after them.", "values": {"sites": {"Sr": {"Vzz_1e21_V_per_m2": -2.21, "asymmetry": 0.43, "isotope": "87Sr", "quadrupole_coupling_size_MHz": 16.3, "highest_NQR_line_MHz": 2.67}, "La": {"Vzz_1e21_V_per_m2": 2.8, "asymmetry": 0.98, "isotope": "139La", "quadrupole_coupling_size_MHz": 14.0, "highest_NQR_line_MHz": 2.68}, "Au1": {"Vzz_1e21_V_per_m2": -17.5, "asymmetry": 0.56, "Vzz_axis": "along a", "isotope": "197Au", "quadrupole_coupling_size_MHz": 231, "highest_NQR_line_MHz": 121}, "Au2": {"Vzz_1e21_V_per_m2": 9.58, "asymmetry": 0.74, "Vzz_axis": "along b", "isotope": "197Au", "quadrupole_coupling_size_MHz": 127, "highest_NQR_line_MHz": 68.9}}}, "structure": {"cell": {"a": 4.868, "b": 4.095, "c": 11.373}, "sites": [["Sr", "2a", 0, 0, 0], ["La", "2b", 0.5, 0, 0.2703], ["Au", "2a", 0, 0, 0.7235], ["Au", "2b", 0.5, 0, 0.5551]], "relaxed_in": "r²SCAN", "starting_structure": "a calculated one from the Alexandria database"}, "ground_state": {"method": "r²SCAN", "program": "dft", "energy_above_hull_meV_per_atom": 23, "magnetic_order": "none"}, "notes_on_the_results": {"notes": ["By Löwdin's projections in the DFT code, Au1's d orbitals hold 9.63 electrons, and dxy + dx²−y² − (dxz + dyz)/2 − dz² is +0.03, with z along the axis of Vzz; Au2's d orbitals hold 9.64 electrons, and dxy + dx²−y² − (dxz + dyz)/2 − dz² is −0.01, with z along the axis of Vzz. These counts move charge from anions to cations, so they compare only between sites with like neighbours, and to about 0.03 electron. A positive imbalance makes Vzz more positive, but uneven p orbitals, which aren't counted, often outweigh it.", "The gradient at Au1 and Au2 is less sure than the known error says. Those of linear gold(I) were 11 to 38% too small, and those of square-planar gold(III) up to 1.9 mm/s off, most of all where the measured one is near zero.", "At Sr and La, a coarser mesh of k-points may change the gradient by up to a quarter, or by 0.04 × 10²¹ V/m² where it is small.", "Where the asymmetry is near 1, Vzz's sign and axis say little.", "The remaining notes are on the crystal's structure and ground state.", "Learned potentials relaxed some other structures of this formula and put them higher, and DFT didn't calculate them, so one may still be lower."]}, "run_times": {"this_property": ["r²SCAN single point with electric field gradients (4 atoms, 9,000 k-points): 94 s on 16 vCPUs (Intel Xeon).", "r²SCAN single point with electric field gradients on a coarser k-mesh as a check (4 atoms, 3,600 k-points): 70 s on 4 vCPUs (Intel Xeon).", "r²SCAN single point (4 atoms, 1,920 k-points): 48 s on 4 vCPUs (AMD EPYC).", "Together these used 33 vCPU-minutes."]}}